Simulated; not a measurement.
{"formula": "MnSbS2Cl", "space_group": "Pnma", "property": "Bader charges", "method": {"name": "r²SCAN+rVV10, with Bader's analysis of the density", "program": "our DFT code", "known_error": "In our tests on over 100 crystals, our DFT code's and VASP's mean charges of an element differed by 0.01 e in the median, and by about 0.3 e at most, in perchlorates, where our DFT code's match a calculation with all the electrons."}, "notes": ["A Bader charge is not an oxidation state: in a salt it's usually smaller, and in an alloy it also counts how the atoms share the space.", "Our own script averages the atoms' charges, and gives any maximum of the density on a bond between two like atoms of a non-metal or metalloid to those atoms.", "The values leave out spin–orbit coupling.", "The remaining notes are on the crystal's structure and ground state.", "Without a U, the gap in r²SCAN+rVV10 of a compound with moments on an open d shell can be several times too narrow.", "r²SCAN+rVV10 can choose the wrong magnetic order, or give one to a crystal that really has none."], "structure": {"cell": {"a": 9.403, "b": 3.805, "c": 12.167}, "sites": [["Mn", "4c", 0.0004, 0.25, 0.2352], ["Sb", "4c", 0.3089, 0.25, 0.9638], ["S", "4c", 0.0522, 0.25, 0.6152], ["S", "4c", 0.2442, 0.25, 0.3227], ["Cl", "4c", 0.439, 0.25, 0.6124]], "relaxed_in": "r²SCAN+rVV10", "starting_structure": "a calculated one from the Materials Project"}, "values": {"mean_charges_e": {"Mn": 1.34, "Sb": 1.32, "S": -0.97, "Cl": -0.73}, "mean_basin_volumes_Å3": {"Mn": 11.4, "Sb": 21.3, "S": 24.7, "Cl": 26.7}}, "ground_state": {"method": "r²SCAN+rVV10", "program": "our DFT code", "energy_above_hull_meV_per_atom": 0, "magnetic_order": "antiferromagnetic"}, "run_times": {"this_property": ["Our DFT code, r²SCAN+rVV10 single point with Bader charges (40 atoms, 54 k-points, spin-polarised): 1.8 min on 16 vCPUs (AMD EPYC)."]}}